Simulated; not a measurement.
{"formula": "K2MnF6", "space_group": "Fm-3m", "property": "orbital make-up of the electronic states", "method": {"name": "r²SCAN+U (U = 1.7 eV on Mn), with Löwdin's projections of the states", "program": "our DFT code", "known_error": "In our tests on eleven compounds of Cr to Ni, VASP's U, which acts on other orbitals than our DFT code's, gave the d states 1 to 9 points more of the valence edge, in one made the lowest empty state another band's, and moved the d states' centre up by up to 0.4 eV and the anion's p down by up to 0.6 in the five where those were compared, while another choice of orbitals often changes a share by 10 to 60% of itself."}, "notes": ["Our DFT code projects the states on free atoms' orbitals, made orthogonal by Löwdin's method, and our own script averages over energy, so counts and shares are approximate.", "A shell's centre is the mean energy of the middle 80% of its filled states, over all its element's atoms, and its marks are the means around their 10% and 90% points. Its count includes its share of the bonds, so a formally empty shell has one too.", "What a shell has below the lowest energy that is counted, as in the 2s bands of N, O and F, is left out, so its count can be short.", "Energies are from the valence-band top, and states are counted down to −12 eV, or −17 for K 3p. A shell may have gaps between its marks, so its centre is a mean and needn't be a level. Weight in a distant band can pull a mark far out, and the centre too.", "The U lowers the filled states of the shell that it acts on and raises the empty ones, so these figures depend on its size.", "The shares of the highest filled and the lowest empty state are means over any states that are degenerate with them. Those within 0.3 eV can differ, since a flatter band nearby can outweigh that state.", "The rest of the states lies in shells that aren't named, such as most elements' outer s, or in no orbital, as between the atoms. Most metals' empty p shells aren't projected on, so their neighbours' counts and shares take in part of that weight.", "The remaining notes are on the crystal's structure and ground state.", "In our tests on five chlorides and bromides, the gap in r²SCAN with a U was up to 1.5 eV too narrow. We have tested no fluoride, whose gap may be several eV too narrow.", "r²SCAN+U can choose the wrong magnetic order, or give one to a crystal that really has none."], "caution": "The crystal's structure or ground state is in some doubt; see the notes after the results.", "structure": {"cell": {"a": 8.123}, "sites": [["K", "8c", 0.25, 0.25, 0.25], ["Mn", "4a", 0, 0, 0], ["F", "24e", 0.2228, 0, 0]], "relaxed_in": "r²SCAN+U (U = 1.7 eV on Mn)", "starting_structure": "a calculated one from the Materials Project"}, "values": {"filled_shells": {"K 3p": {"electrons_per_atom": 6.0, "centre_eV": -9.32, "lower_mark_eV": -9.4, "upper_mark_eV": -9.2}, "Mn 3d": {"electrons_per_atom": 4.6, "centre_eV": -3.05, "lower_mark_eV": -4.3, "upper_mark_eV": -0.1}, "F 2p": {"electrons_per_atom": 5.6, "centre_eV": -1.59, "lower_mark_eV": -3.5, "upper_mark_eV": -0.4}}, "shares_within_0.3_eV_of_the_valence_band_top_percent": {"F 2p": 61, "Mn 3d": 37, "the rest": 2}, "shares_within_0.3_eV_of_the_conduction_band_bottom_percent": {"Mn 3d": 58, "F 2p": 38, "the rest": 3}, "shares_of_the_highest_filled_state_percent": {"F 2p": 61, "Mn 3d": 37, "the rest": 2}, "shares_of_the_lowest_empty_state_percent": {"Mn 3d": 60, "F 2p": 36, "the rest": 4}}, "ground_state": {"method": "r²SCAN+U", "program": "our DFT code", "energy_above_hull_meV_per_atom": 5, "magnetic_order": "antiferromagnetic", "kind_of_order_is_decided_in_this_method": false}, "notes_on_the_results": {"notes": ["The highest energy at which K 3p holds most of the states is −9.21 eV, and the next band begins 4.85 eV above that.", "The remaining notes are on the crystal's structure and ground state.", "The crystal lies 5 meV per atom above another structure of this formula, one built by analogy with a form of K₂TcF₆, in space group P-3m1.", "The magnetic order is undecided, since the lowest states are too close to rank with confidence.", "The gap depends on the order: in r²SCAN+U and on the same k-points, another state, with a net moment of 3.0 μB per formula unit, has a gap that is 0.08 eV narrower."]}, "run_times": {"this_property": ["Our DFT code, r²SCAN+U single point with density of states (18 atoms, 75 k-points, 700-point k-mesh for the density of states, spin-polarised): 30 s on 16 vCPUs (AMD EPYC)."]}}